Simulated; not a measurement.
{"formula": "NaCl", "space_group": "Fm-3m", "property": "a first look at the mean thermal expansion and, from orthorhombic up, each axis's", "method": {"name": "quasi-harmonic phonons in a learned potential, starting from the crystal as relaxed in r²SCAN", "program": "the learned potential PET-MAD", "settings": {"potential": "PET-MAD"}, "run_in": "PET-MAD", "by_quantity": ["bulk modulus: PET-MAD, Reuss's bound at 300 K, on a structure that the potential relaxed and DFT didn't", "Grüneisen parameter, linear thermal expansion: PET-MAD, quasi-harmonic to first order, on a structure that the potential relaxed and DFT didn't, at 300 K", "heat capacity: PET-MAD, quasi-harmonic to first order, at constant pressure, on a structure that the potential relaxed and DFT didn't, at 300 K"], "in_general": "The potential, not DFT, relaxes the crystal, whose phonons are calculated with it pulled and pushed. Grüneisen's relation gives the expansion, at the volume of 0 K. A potential's phonons can change erratically with strain. Which axis expands most is often wrong. The potential gives the forces and stresses. Our own scripts relax the crystal and take its compliance and force constants by finite differences, phonopy interpolates those, and the scripts sum over the modes.", "caveats": ["This first-order formula was chosen here over the full quasi-harmonic one because it matched measured expansions better, and this crystal may have been among those compared."]}, "structure": {"cell": {"a": 5.606}, "sites": [["Na", "4a", 0, 0, 0], ["Cl", "4b", 0.5, 0.5, 0.5]], "relaxed_in": "r²SCAN", "starting_structure": "a measured one from the Crystallography Open Database"}, "values": {"mean_linear_thermal_expansion_at_300_K_by_a_learned_potential_in_10⁻⁶/K": 39.5, "mean_linear_thermal_expansion_from_300_to_1000_K_by_a_learned_potential_in_10⁻⁶/K": null, "mean_Grüneisen_parameter_at_300_K_by_a_learned_potential": 1.79, "thermal_pressure_coefficient_at_300_K_by_a_learned_potential_in_MPa/K": 3.2, "Reuss_bulk_modulus_at_300_K_by_a_learned_potential_in_GPa": "24.5 (and 28.3 at 0 K without vibrations)", "heat_capacity_at_constant_pressure_at_300_K_by_a_learned_potential_in_J/(K·mol_of_atoms)": 25.4, "thermal_expansion_along_a_at_300_K_by_a_learned_potential_in_10⁻⁶/K": 39.5, "thermal_expansion_along_b_at_300_K_by_a_learned_potential_in_10⁻⁶/K": 39.5, "thermal_expansion_along_c_at_300_K_by_a_learned_potential_in_10⁻⁶/K": 39.5}, "notes_on_the_results": {"notes": ["Thermal expansion, quasi-harmonic to first order, in the learned potential PET-MAD, which learned r²SCAN. The potential itself relaxed the crystal, to 22.02 Å³ per atom, and every value here is for that structure, which DFT didn't relax. The phonons are on a dense mesh, with the crystal pulled and pushed a little. It leaves out electrons, spins, defects, melting and other changes of phase, and any anharmonicity beyond the modes' shift with strain.", "At 300 K the mean linear coefficient is 39.5 × 10⁻⁶/K. The mean coefficient is 28.1 at 100 K, 37.3 at 200 K, 40.3 at 400 K and 40.6 at 500 K. By 700 K its mean length has changed by over 1.7%, beyond which this first-order theory isn't trusted. At face value, and if the crystal stays solid, it gives an average of 40.8 from 300 to 1000 K, which isn't counted as a result. The modes and the stiffness are kept as at 0 K, so a real crystal's coefficient usually rises further when hot.", "At 300 K the coefficient is the mean Grüneisen parameter, 1.79, times the heat capacity, 1.78 J/(K cm³), over three times the bulk modulus, 27.0 GPa by Reuss's bound, all at the volume that zero-point motion gives at 0 K. The first two multiply to the thermal pressure coefficient, by which the pressure rises at fixed volume: 3.20 MPa/K.", "The lowest third of the modes, at 96 cm⁻¹ on average and with 64% of their kinetic energy on Cl, have a Grüneisen parameter of 1.32, and add 9.9 × 10⁻⁶/K to the mean coefficient. For the middle third (149 cm⁻¹, 52% on Na) those are 1.94 and 14.2, and for the highest (189 cm⁻¹, 61% on Na) 2.15 and 15.3.", "Zero-point motion changes the static crystal's volume by +1.33%, and warming to 300 K by a further +2.57%. That takes the bulk modulus from the static crystal's 28.3 GPa to 24.5. The heat capacity at 300 K is 23.9 J/(K·mol of atoms) at constant volume, and 25.4 at constant pressure."]}, "run_times": {"this_calculation": ["The learned potential PET-MAD, relaxation (2 atoms): 12 s on 4 vCPUs (AMD EPYC).", "The learned potential PET-MAD, relaxation, and quasi-harmonic phonons in supercells (2-atom unit cell): 34 s on 4 vCPUs (AMD EPYC).", "Together these used 3.1 vCPU-minutes."]}}